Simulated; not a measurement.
{"formula": "Rb2HfF6", "space_group": "P-3m1", "property": "effective masses", "method": {"name": "r²SCAN without spin–orbit coupling or phonons, as the bare bands' conductivity masses, averaged over each edge's carriers at 300 K", "program": "The DFT code and BoltzTraP2 26.3.1", "known_error": "We have no test on bands as narrow as its holes', whose masses depend strongly on the functional, and whose real carriers often hop as small polarons, while in our tests the electrons' masses of 12 semiconductors were 8% off HSE06's."}, "notes": ["A carrier's mass is the harmonic mean over directions.", "The distance to the next band is the least at one k-point, among the states within 0.1 eV of the edge.", "Coordinates of k are in the reciprocal axes of the conventional cell.", "The remaining notes are on the crystal's structure and ground state.", "The gap of a halide in r²SCAN is typically 25 to 35% too narrow, by our tests."], "structure": {"cell": {"a": 6.106, "c": 4.773}, "sites": [["Rb", "2d", "1/3", "2/3", 0.3032], ["Hf", "1a", 0, 0, 0], ["F", "6i", 0.1584, 0.8416, 0.7698]], "relaxed_in": "r²SCAN", "starting_structure": "a measured one from the Crystallography Open Database"}, "values": {"electron_mass_mₑ": 0.9, "electron_masses_by_direction_mₑ": {"in the ab plane": 0.92, "along c": 0.88}, "electron_density_of_states_mass_mₑ": 0.82, "effective_density_of_conduction_states_at_300_K_per_cm3": 1.9e+19, "conduction_bottom_at": "Γ", "distance_to_the_next_conduction_band_eV": 0.25, "hole_mass_mₑ": 14, "hole_masses_by_direction_mₑ": {"in the ab plane": 21, "along c": 8.3}, "hole_density_of_states_mass_mₑ": 30, "effective_density_of_valence_states_at_300_K_per_cm3": 4.1e+21, "valence_top_at": "near k = (0, 0.25, 0.32)", "distance_to_the_next_valence_band_eV": 0.0}, "ground_state": {"method": "r²SCAN", "program": "dft", "energy_above_hull_meV_per_atom": 0, "magnetic_order": "none"}, "run_times": {"this_property": ["r²SCAN single point with band energies, 3 runs (9 atoms, 80 k-points): from 6 s (bands at 1 k-point) to 7 s (bands at 26 k-points) on 4 vCPUs (AMD EPYC), summing to 20 s.", "r²SCAN single point with band energies, 3 runs (9 atoms, 80 k-points): from 6 s (bands at 260 k-points) to 10 s (bands at 320 k-points) on 16 vCPUs (AMD EPYC), summing to 23 s.", "BoltzTraP2, band interpolation and Boltzmann transport (9 atoms, 12 bands, 299 irreducible k-points): 10 s on 4 vCPUs (AMD EPYC).", "Together these used 8.1 vCPU-minutes."]}}